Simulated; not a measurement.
{"formula": "V3Al", "space_group": "Pm-3n", "property": "surface energy and work function", "of": {"face": "(1 0 0)", "terminations": ["V2Al, with V at 1.21 Å beneath it as cut", "V, with V2Al at 1.21 Å beneath it as cut"]}, "method": {"name": "r²SCAN on a slab", "program": "dft", "known_error": "In our r²SCAN tests on four faces of Fe and Ni, work functions were 0.25 to 1.0 eV too low, and Fe's mean surface energy matched measurement; other magnets' are untested."}, "notes": ["The slab was started in the crystal's magnetic order, and no other was tried at the face.", "The surface stress is rough: in our test on one face of a metal, it went from 0.8 to 1.9 N/m with the mesh and the thickness.", "The moments are sizes, for each element's outermost atoms, however deep those lie. Each is within a sphere whose radius is about 0.4 of its atom's shortest bond, so a change in that bond at the face changes the value by that alone.", "The cut breaks 38.4 V–V (2.42 to 3.08 Å) and 25.6 V–Al (2.68 to 2.74 Å) bonds per nm², for the two new faces together.", "The slab's two sides differ, so its energy and stress are their means, and any pair of numbers is in the order of the terminations.", "The slab is bare and stoichiometric. A learned potential (PET-OMat) chose its cut and starting positions, from which r²SCAN relaxed it, with its middle held. A reconstruction may have been missed, and no other thickness was tried.", "The remaining notes are on the crystal's structure and ground state.", "A real form can lie above another if it is made at high pressure or temperature. DFT can also misrank two forms, as r²SCAN puts rutile above anatase, and hcp Co above bcc.", "r²SCAN can give a metal moments that are too large, or that the real one lacks, and can choose the wrong order."], "caution": "The crystal's structure or ground state is in some doubt; see the notes after the results.", "structure": {"cell": {"a": 4.843}, "sites": [["V", "6c", 0.25, 0, 0.5], ["Al", "2a", 0, 0, 0]], "relaxed_in": "r²SCAN", "starting_structure": "a calculated one from the Materials Project", "slab": {"atoms": 24, "thickness_A": 14.5, "surface_cell": {"a": 4.84, "b": 4.84, "gamma": 90.5}}}, "values": {"mean_surface_energy_J_per_m2": 2.3, "work_function_eV": [4.39, 3.71], "mean_tensile_surface_stress_averaged_over_directions_N_per_m": 1.7, "outer_atoms_move_out_from_slab_middle_A": [{"V": {"least": -0.3, "greatest": -0.08}, "Al": 0.11}, {"V": 0.0}], "moment_within_spheres_of_topmost_atoms_μB": [{"V": 1.44}, {"V": 2.03}], "their_moment_within_spheres_in_the_crystal_μB": [{"V": 1.17}, {"V": 1.17}]}, "ground_state": {"method": "r²SCAN", "program": "dft", "energy_above_hull_meV_per_atom": 96, "magnetic_order": "antiferromagnetic"}, "notes_on_the_results": {"notes": ["Another cut of this face gives 2.32 J/m².", "The remaining notes are on the crystal's structure and ground state.", "The crystal lies 96 meV per atom above another structure of this formula, one from our own calculations in space group Fm-3m.", "In its magnetic order, a distortion strains the crystal by up to 0.9% and shifts atoms by up to 0.06 Å, which is averaged out in the structure that is given."]}, "run_times": {"this_property": ["The learned potential PET-OMat, first guess at the structure, which DFT may not use (8 atoms): 7 s on 4 vCPUs (Intel Xeon).", "The learned potential PET-OMat, screening and relaxations of candidate slabs, 3 runs (at most 96 atoms): from 50 s (1 face) to 1.8 min (8 faces) on 16 vCPUs (Intel Xeon), summing to 3.5 min.", "r²SCAN relaxation in a fixed cell, 4 runs (spin-polarised, cell with vacuum): from 16 min (24 atoms, 64 k-points, 12 steps) to 79 min (48 atoms, 24 k-points, 8 steps) on 16 vCPUs, summing to 3.6 h.", "r²SCAN relaxation in a fixed cell (64 atoms, 24 k-points, spin-polarised, cell with vacuum, 8 steps): 3.5 h on 32 vCPUs (AMD EPYC).", "r²SCAN single point, 10 runs (spin-polarised): from 3.6 min (8 atoms, 2,016 k-points) to 54 min (48 atoms, 48 k-points, cell with vacuum) on 16 vCPUs (AMD EPYC), summing to 2.7 h.", "r²SCAN relaxation in a fixed cell, with its SCF unconverged, 4 runs (spin-polarised, cell with vacuum): from 58 min (48 atoms, 25 k-points) to 2.5 h (64 atoms, 24 k-points) on 16 vCPUs (AMD EPYC), summing to 6.8 h.", "r²SCAN relaxation in a fixed cell, unfinished (48 atoms, 25 k-points, spin-polarised, cell with vacuum): 5.0 h on 32 vCPUs (AMD EPYC).", "r²SCAN relaxation in a fixed cell, out of memory (64 atoms, 24 k-points, spin-polarised, cell with vacuum): 5 s on 32 vCPUs (AMD EPYC).", "Together these used 483 vCPU-hours.", "These runs were for 7 cuts of its faces together."]}}